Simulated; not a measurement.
{"formula": "KMnTe2", "space_group": "I-4m2", "property": "electric field gradients and quadrupole couplings", "method": {"name": "r²SCAN+rVV10", "program": "dft", "known_error": "In our tests on 74 crystals, none a known magnet or with a U, 83 quadrupole couplings lay typically 10% from the measured ones, but small ones can be far off, and in four salts with nearly degenerate d orbitals Fe's Mössbauer splittings were mostly 1.6 to 3 times too large."}, "notes": ["The gradients are for atoms at rest. Vzz is the tensor's principal value of largest size. A coupling is the size of eQVzz/h, for the isotope's tabulated quadrupole moment Q (Stone, IAEA, INDC(NDS)-0833, 2021).", "Spin–orbit coupling is left out, which can move the gradients at and beside Te. In our tests it moved some heavy elements' by next to nothing, and Bi's in Bi₂Se₃ by over half.", "The gradients are those of the magnetic state, whose order, uneven filling of the orbitals or slight distortion can give a site a gradient or an asymmetry that the structure's symmetry forbids. Where it makes a site's atoms differ, the largest is given. An NQR line leaves out the hyperfine field of that order, which would split it.", "The remaining notes are on the crystal's structure and ground state.", "r²SCAN+rVV10 can give a metal moments that are too large, or that the real one lacks, and can choose the wrong order."], "caution": "Some of these results are doubtful; see the notes after them.", "structure": {"cell": {"a": 4.232, "c": 14.614}, "sites": [["K", "2a", 0, 0, 0], ["Mn", "2c", 0, 0.5, 0.25], ["Te", "4e", 0, 0, 0.359]], "relaxed_in": "r²SCAN+rVV10", "starting_structure": "a calculated one from the Materials Project"}, "values": {"sites": {"K": {"Vzz_1e21_V_per_m2": -0.21, "asymmetry": 0.0, "isotope": "39K", "quadrupole_coupling_size_MHz": 0.313, "highest_NQR_line_MHz": 0.157}, "Mn": {"Vzz_1e21_V_per_m2": 0.38, "asymmetry": 0.0, "Vzz_axis": "along c", "isotope": "55Mn", "quadrupole_coupling_size_MHz": 3.04, "highest_NQR_line_MHz": 0.911}, "Te": {"Vzz_1e21_V_per_m2": 4.43, "asymmetry": 0.93}}}, "ground_state": {"method": "r²SCAN+rVV10", "program": "dft", "energy_above_hull_meV_per_atom": 125, "magnetic_order": "ferromagnetic"}, "notes_on_the_results": {"notes": ["At Mn, a coarser mesh of k-points changes the gradient by 5%.", "By Löwdin's projections, Mn's d orbitals hold 5.39 electrons, and dxy + dx²−y² − (dxz + dyz)/2 − dz² is +0.02, with z along the axis of Vzz. These counts move charge from anions to cations, so they compare only between sites with like neighbours, and to about 0.03 electron. A positive imbalance makes Vzz more positive, but uneven p orbitals, which aren't counted, often outweigh it.", "At K and Te, a coarser mesh of k-points may change the gradient by up to a quarter, or by 0.04 × 10²¹ V/m² where it is small.", "Where the asymmetry is near 1, Vzz's sign and axis say little.", "The remaining notes are on the crystal's structure and ground state.", "The Mn ions lie on a symmetry axis and, by a rough count from the net moment, may have their d level partly filled, and no run started from a Jahn–Teller distortion that alternates from ion to ion. So r²SCAN+rVV10 could have missed a gap that needs such a distortion, or an order of the orbitals or charges."]}, "run_times": {"this_property": ["r²SCAN+rVV10 single point with electric field gradients, 2 runs (4 atoms, spin-polarised): 38 s (3,087 k-points) and 1.7 min (8,000 k-points) on 16 vCPUs (AMD EPYC).", "r²SCAN+rVV10 single point (4 atoms, 2,048 k-points, spin-polarised): 36 s on 16 vCPUs (AMD EPYC).", "Together these used 47 vCPU-minutes."]}}